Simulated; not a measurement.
{"formula": "MgPt3O6", "space_group": "Cmmm", "property": "self-trapping of a carrier as a small polaron", "of": {"carrier": "electron"}, "method": {"name": "r²SCAN supercell at one k-point, searched from several distortions in PBEsol, with the carrier's self-interaction avoided by taking its energy from an orbital of the distorted, neutral cell and its forces from a run with a twentieth of it, and corrected for the cell's size", "program": "VASP 6.6.1, with our DFT code for the permittivities, and pydefect 0.10.1 for the correction", "known_error": "In 34 cases in oxides and halides, of which only three were free holes, it agreed with measurement on whether a carrier traps itself."}, "notes": ["A starting distortion around a single atom was calculated for Pt, and for no other element.", "The values leave out spin–orbit coupling."], "caution": "The crystal's structure or ground state is in some doubt; see the notes after the results.", "values": {"trapping_energy_eV": 0.0}, "structure": {"cell": {"a": 7.094, "b": 9.909, "c": 3.187}, "sites": [["Mg", "2a", 0, 0, 0], ["Pt", "2b", 0.5, 0, 0], ["Pt", "4f", 0.25, 0.25, 0.5], ["O", "4j", 0, 0.1482, 0.5], ["O", "8p", 0.2129, 0.3727, 0]], "relaxed_in": "r²SCAN", "starting_structure": "a calculated one from the Materials Project"}, "ground_state": {"method": "r²SCAN", "program": "our DFT code", "energy_above_hull_meV_per_atom": 0, "magnetic_order": "none"}, "notes_on_the_results": {"notes": ["The supercell has 80 atoms, and its images lie 9.5 Å apart. In that cell, at one k-point, VASP relaxed two starting distortions with PBEsol, and then with r²SCAN the lowest that stayed localised and the likeliest that didn't. In r²SCAN, at that k-point, the undistorted cell's lowest empty orbital is 71% on Pt and 29% on O, counting only what lies within spheres about the atoms, which would miss much of it if it is s-like. The electron's level is the energy of the lowest empty orbital of the distorted, neutral cell.", "A localised electron is only metastable, and costs 0.04 eV more than a free one at the conduction-band bottom. So the trapping energy is given as 0, though that cost is within this method's error. Its level lies 0.02 eV below that edge, and the distortion costs 0.06 eV.", "14% of its orbital is on one Pt, with 29% in all on three more Pt, up to 6.9 Å away. The first Pt's 6 bonds to O, of 2.03 Å, lengthen by 0.01 Å.", "These energies already include pydefect's correction for the cell's small size, mostly for the ions' polarisation beyond it. It lowers the electron's energy by 0.04 eV and deepens its level by 0.07 eV, but those parts depend on the supercell, and only the totals belong to the crystal. The correction uses a high-frequency permittivity of 8.5 to 13.7 by axis, and a static permittivity of 12.2 to 18.6 by axis.", "The remaining notes are on the crystal's structure and ground state.", "In our tests on compounds of Rh, Ir, Pd, Pt or Au with oxygen or a halogen, so narrow a gap in r²SCAN was typically 45 to 65% narrower than HSE06's, which may itself be too wide."]}, "run_times": {"this_property": ["Our DFT code, r²SCAN single point (10 atoms, 105 k-points): 5 s on 4 vCPUs (Intel Xeon).", "Our DFT code, r²SCAN DFPT Γ-point phonons, permittivity and Born charges with their ground state (10 atoms, 336 k-points, 1,344-point k-mesh for the field's response in a reduced basis): 13 min on 16 vCPUs (Intel Xeon).", "pydefect, finite-size charge corrections, 4 runs: 3 to 5 s each on 4 vCPUs (AMD EPYC), summing to 15 s."]}}